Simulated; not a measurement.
{"formula": "Ca8Al3", "space_group": "P-1", "property": "surface energy and work function", "of": {"face": "(0 0 1)", "terminations": ["half a plane of Ca, with Ca at 0.26 Å beneath it as cut", "half a plane of Ca, with 3 Ca at 1.69 Å beneath it as cut"]}, "method": {"name": "r²SCAN on a slab", "program": "dft", "known_error": "In our r²SCAN tests on four faces of Fe and Ni, work functions were 0.25 to 1.0 eV too low, and Fe's mean surface energy matched measurement; other magnets' are untested."}, "notes": ["The slab was started in the crystal's magnetic order, and no other was tried at the face.", "The surface stress is rough: in our test on one face of a metal, it went from 0.8 to 1.9 N/m with the mesh and the thickness.", "The cut leaves half of one plane on each side, and a face that ends in a whole plane can have very different values.", "The cut breaks 24.2 Ca–Ca (3.42 to 4.18 Å) and 11.5 Ca–Al (3.17 to 3.64 Å) bonds per nm², for the two new faces together.", "The slab's two sides differ, so its energy and stress are their means, and any pair of numbers is in the order of the terminations.", "The slab is bare and stoichiometric. A learned potential (PET-OMat) chose its cut and starting positions, from which r²SCAN relaxed it, with its middle held. A reconstruction may have been missed, and no other thickness was tried."], "caution": "Some of these results are doubtful; see the notes after them.", "values": {"mean_surface_energy_J_per_m2": 0.64, "work_function_eV": [2.39, 2.56], "mean_tensile_surface_stress_averaged_over_directions_N_per_m": 0.8, "outer_atoms_move_out_from_slab_middle_A": [{"Ca": -0.34}, {"Ca": -0.54}]}, "structure": {"cell": {"a": 9.463, "b": 9.54, "c": 9.608, "alpha": 99.04, "beta": 100.94, "gamma": 119.75}, "sites": [["Ca", "2i", 0.033, 0.702, 0.1494], ["Ca", "2i", 0.0439, 0.7102, 0.7969], ["Ca", "2i", 0.1677, 0.122, 0.3901], ["Ca", "2i", 0.2018, 0.4974, 0.6107], ["Ca", "2i", 0.2742, 0.152, 0.8004], ["Ca", "2i", 0.3793, 0.4006, 0.149], ["Ca", "2i", 0.4206, 0.7687, 0.3937], ["Ca", "2i", 0.4622, 0.0612, 0.1707], ["Al", "1a", 0, 0, 0], ["Al", "1h", 0.5, 0.5, 0.5], ["Al", "2i", 0.1762, 0.8403, 0.5262], ["Al", "2i", 0.3267, 0.6623, 0.9998]], "relaxed_in": "r²SCAN", "starting_structure": "a calculated one from the Materials Project", "slab": {"atoms": 44, "thickness_A": 18.0, "surface_cell": {"a": 9.46, "b": 9.54, "gamma": 119.7}}}, "ground_state": {"method": "r²SCAN", "program": "dft", "energy_above_hull_meV_per_atom": 0, "magnetic_order": "ferromagnetic", "kind_of_order_is_decided_in_this_method": false}, "notes_on_the_results": {"notes": ["Relaxing forms new Ca–Al bonds of 3.45 Å in place of severed ones.", "It moves Ca atoms by up to 1.3 Å, so the values are of a face that has rearranged, and may no longer end as it was cut.", "Another cut of this face gives 0.61 J/m², as the mean of its two sides.", "The remaining notes are on the crystal's structure and ground state.", "The magnetic order is undecided, since a rougher run with opposed spins, which are slight within the atomic spheres, ended near or below parallel spins and wasn't followed up. DFT often gives a metal weak moments that the real one lacks, so this one's may not be real."]}, "run_times": {"this_property": ["The learned potential PET-OMat, first guess at the structure, which DFT may not use (22 atoms): 7 s on 4 vCPUs (Intel Xeon).", "The learned potential PET-OMat, screening and relaxations of candidate slabs, 3 runs (at most 96 atoms): from 88 s (1 face) to 7.4 min (13 faces) on 16 vCPUs (AMD EPYC), summing to 11 min.", "r²SCAN relaxation in a fixed cell, 7 runs (spin-polarised, cell with vacuum): from 7.8 min (44 atoms, 16 k-points, 5 steps) to 24 min (88 atoms, 8 k-points, 6 steps) on 16 vCPUs (Intel Xeon), summing to 95 min.", "r²SCAN relaxation in a fixed cell (88 atoms, 8 k-points, spin-polarised, cell with vacuum, 6 steps): 19 min on 32 vCPUs (Intel Xeon).", "r²SCAN single point, 13 runs (spin-polarised): from 4.0 min (44 atoms, 162 k-points) to 35 min (88 atoms, 18 k-points, cell with vacuum) on 16 vCPUs, summing to 3.0 h.", "Together these used 87 vCPU-hours.", "These runs were for 8 cuts of its faces together."]}}